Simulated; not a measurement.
{"formula": "LiNbAs2O7", "space_group": "P1", "property": "orbital make-up of the electronic states", "method": {"name": "r²SCAN, with Löwdin's projections of the states", "program": "our DFT code", "known_error": "In our tests on 61 crystals, our DFT code and VASP agreed within 0.05 eV on a centre and 1 point on a share nine times in ten, but another choice of orbitals often changes a share by 10 to 60% of itself, and typically moves a centre by 0.1 eV, or by 0.3 for an early metal's d and 0.7 for a metal's p."}, "notes": ["Our DFT code projects the states on free atoms' orbitals, made orthogonal by Löwdin's method, and our own script averages over energy, so counts and shares are approximate.", "A shell's centre is the mean energy of the middle 80% of its filled states, over all its element's atoms, and its marks are the means around their 10% and 90% points. Its count includes its share of the bonds, so a formally empty shell has one too.", "What a shell has below the lowest energy that is counted, as in the 2s bands of N, O and F, is left out, so its count can be short.", "Energies are from the valence-band top, and states are counted down to −12 eV, or −17 for As 4s. A shell may have gaps between its marks, so its centre is a mean and needn't be a level. Weight in a distant band can pull a mark far out, and the centre too.", "The shares of the highest filled and the lowest empty state are means over any states that are degenerate with them. Those within 0.3 eV can differ, since a flatter band nearby can outweigh that state.", "The rest of the states lies in shells that aren't named, such as most elements' outer s, or in no orbital, as between the atoms. Most metals' empty p shells aren't projected on, so their neighbours' counts and shares take in part of that weight.", "The remaining notes are on the crystal's structure and ground state.", "In a wide-gap oxide of Ti, V, Nb, Ta, Mo or W, the gap in r²SCAN is typically 0 to 15% below the measured edge of absorption, by our tests."], "values": {"filled_shells": {"Nb 4d": {"electrons_per_atom": 2.6, "centre_eV": -3.69, "lower_mark_eV": -6.4, "upper_mark_eV": -1.6}, "As 4s": {"electrons_per_atom": 0.9, "centre_eV": -7.16, "lower_mark_eV": -10.1, "upper_mark_eV": -0.2}, "As 4p": {"electrons_per_atom": 1.4, "centre_eV": -4.36, "lower_mark_eV": -6.5, "upper_mark_eV": -0.8}, "O 2p": {"electrons_per_atom": 4.9, "centre_eV": -2.78, "lower_mark_eV": -6.2, "upper_mark_eV": -1.0}}, "shares_within_0.3_eV_of_the_valence_band_top_percent": {"O 2p": 59, "As 4s": 18, "As 4p": 15, "Nb 4d": 4, "the rest": 4}, "shares_within_0.3_eV_of_the_conduction_band_bottom_percent": {"Nb 4d": 67, "O 2p": 16, "As 4p": 7, "As 4s": 4, "the rest": 6}, "shares_of_the_highest_filled_state_percent": {"O 2p": 62, "As 4s": 18, "As 4p": 14, "Nb 4d": 2, "the rest": 3}, "shares_of_the_lowest_empty_state_percent": {"Nb 4d": 68, "O 2p": 13, "As 4p": 7, "As 4s": 5, "the rest": 6}}, "structure": {"cell": {"a": 5.055, "b": 5.184, "c": 6.157, "alpha": 109.6, "beta": 100.72, "gamma": 98.46}, "sites": [["Li", "1a", 0, 0, 0], ["Nb", "1a", 0.6222, 0.1454, 0.419], ["As", "1a", 0.1133, 0.7412, 0.5537], ["As", "1a", 0.466, 0.5383, 0.96], ["O", "1a", 0.2137, 0.705, 0.8228], ["O", "1a", 0.3211, 0.1767, 0.2532], ["O", "1a", 0.3975, 0.8043, 0.4601], ["O", "1a", 0.6309, 0.4143, 0.732], ["O", "1a", 0.7106, 0.8586, 0.133], ["O", "1a", 0.8906, 0.4387, 0.3637], ["O", "1a", 0.9639, 0.0148, 0.636]], "relaxed_in": "r²SCAN", "starting_structure": "a calculated one from the Alexandria database"}, "ground_state": {"method": "r²SCAN", "program": "our DFT code", "energy_above_hull_meV_per_atom": 50, "magnetic_order": "none"}, "run_times": {"this_property": ["Our DFT code, r²SCAN single point with density of states (11 atoms, 150 k-points, 1,440-point k-mesh for the density of states): 73 s on 16 vCPUs (Intel Xeon)."]}}